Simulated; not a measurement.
{"title": "Selective deposition: the packing of a layer of BuNH₂ [butylamine] on bare W(110)", "series": [{"series": "Selective deposition: a layer of BuNH₂ [butylamine] on each surface", "what_changes": "the surface"}, {"series": "Selective deposition: a layer of each inhibitor on bare W(110)", "what_changes": "the inhibitor"}], "layer": "a layer of C₄H₁₀N from BuNH₂, held by N–W bonds", "equation": "BuNH₂ → C₄H₁₀N* + ½ H₂", "notation": "A star marks what is bound to the surface.", "method": {"slab": "The slab was cut from the bulk crystal, with 4 atomic layers. The lowest 2 are held at the bulk's places. Its pattern was then repeated in a wider cell. For this record DFT relaxed all but the 42 held atoms of the slab's 84 (W₈₄), in a periodic cell of 12.94 by 12.94 Å at 118° (1.48 nm²) that is 27.5 Å high.", "dft": "Plane-wave PAW DFT, with a cutoff of 510 eV (around which the plane waves fade out), a 2×2 mesh of k-points shifted from Γ by 0.5 and 0.5 of a step, Gaussian smearing of 0.2 eV and a dipole correction. Each gas is one molecule in a box, at the same cutoff. Structures were converged on r²SCAN+rVV10's own forces, nearly always to 0.04 eV/Å, and to 0.1 unless a doubt says otherwise, by our optimiser, in which a learned potential only chooses the next point. Each energy is then a single point with a search for lower electronic states, magnetic ones included. The values in optB88-vdW, rev-vdW-DF2 and RPBE are such single points on r²SCAN+rVV10's structures, and not those methods' own minima or saddles. RPBE has no dispersion term, so can put a state that dispersion binds, as it does a large adsorbed molecule, far too high.", "form": "Its form is the product of a first reaction on the clean face: scission of its N–H bond. Our rule on r²SCAN+rVV10's rates picked it as the likeliest to last, of the forms that were calculated. The hydrogen that it leaves on the face is taken to go as H₂, with no barrier calculated. The fragment may well go on to lose more, which this layer leaves out.", "search": "Molecules were added one at a time, from 981 starts in all, which the potential PET-MAD (PET-MAD-S 1.6, learned from r²SCAN without spin), with D3(BJ) added, relaxed and ranked. The molecules could change their sites, and evenly spaced starts were tried too. The best were also annealed from 450 K with a second learned potential. At each listed coverage DFT took a few steps from the best few of each search, and relaxed the lowest. A lower packing may exist."}, "known_errors": ["This method's transition states missed our check against measurements: r²SCAN+rVV10 put 18 of 19, mostly of small molecules on silicon and metals, lower against the gas than experiments do, and was off by 0.38 eV on average (76% of their mean size, or 3.7 decades in a rate at 250 °C), and rev-vdW-DF2 by 0.30 eV (59%). A second check judged r²SCAN+rVV10's mean errors by pass marks that we fixed beforehand. Its measurements are mostly of small molecules, and its desorptions mostly of weakly bound ones, near 200 K. The 55 free-energy barriers to desorption from metals were 22% off, mostly too high, which passes, but is no better than guessing one value for all (rev-vdW-DF2 was 30% off, mostly too low, and misses). Without Au and Ag r²SCAN+rVV10's error is 32%, which would miss. The 31 on bare oxides and graphite were 18% off, which passes (rev-vdW-DF2 was 29% off, and misses). The 20 prefactors of desorption were 1.5 decades off, mostly too high, which only just passes, but is no better than guessing one value for all. The 16 free-energy barriers to a first reaction on metals were 26% off, mostly too low, which misses (rev-vdW-DF2 was 26% off, mostly too low, and misses). The 14 free-energy barriers to a layer's decomposition on metals were 51% off, mostly too high, which misses, and is no better than guessing one value for all (rev-vdW-DF2 was 50% off, and misses). The worst was four times too high, in a perfect layer that left its fragments no free site, and 3 more layers gave no value. The 10 chances that a precursor reacts at a collision were 4.2 decades off, too high in 8, which misses, and is no better than guessing one value for all (rev-vdW-DF2 was 4.0 decades off, too high in 8, and misses). About half of those references are our estimates from the dose that saturates a face, whereas the calculation is for its best site. The 12 chances that H₂ or CH₄ reacts at a collision with a metal were 1.6 decades off, too high in 12, which passes (rev-vdW-DF2 was 1.0 decades off, too high in 10, and passes). The 43 full layers' densities were 27% off, which misses. On metals the outcome was right for 42 of 43 molecules that react on heating, and 18 of 27 that leave whole, which misses. Another 5 of its slowest cases hadn't ended. No rate was checked for a precursor of Mo, Ru or Hf, on a native oxide, or for any precursor on a layer.", "Of 30 random early layers that were searched again, twice as hard and from another seed, 28 (nine on conductors) were compared in r²SCAN+rVV10, as the other two had since been given another form. The full layer's count changed in 10 (36%), by one molecule in seven and by two in three, so its density is rough. At the same coverage the mean energy of adding moved by 0.05 eV on average (4% of its mean size), either way. The first molecule's moved by over 0.1 eV in five, and by 0.69 eV (32%) at most.", "Every molecule takes one form, that of the first on the clean face, and counts only if it lies about as close to the face as that. Later reactions, such as further bonds to the face or cross-links, are left out, as are the barriers to adding each molecule. The cell holds a whole number of molecules, so the density comes in steps of 0.67 per nm². A real layer has disorder and gaps that so small a cell can't show.", "Energies are electronic ones, extrapolated to no smearing, with no zero-point, thermal or entropy terms and no spin–orbit coupling. They hold for this slab and coverage, and the slab's size wasn't varied for this case.", "These are calculated steps on ideal slabs, and no forecast of whether or where a film grows, even where the methods agree. A rule that we built on such steps called 22 of 50 published cases of selective deposition rightly (44%), where always saying “no selectivity” gets 25."], "doubts": ["Some of these results are doubtful; see the notes after them."], "coverages": {"about": "An energy of adding is the equation's, for each molecule that was added since the row before, and is negative where that is favourable. Heights are those of each molecule's top atom above the clean face's four highest heavy atoms. The hidden share and the widest opening (a circle's diameter) are of the molecules' van der Waals spheres, seen from straight above. The spacing is the mean distance to the nearest molecule's foot. Charges are Bader's, for each molecule's largest fragment. All but the energies are r²SCAN+rVV10's.", "in_order": [{"molecules": 0, "per_nm2": 0.0, "dipole_e_Å": 0.07, "work_function_eV": 4.96}, {"molecules": 1, "per_nm2": 0.7, "energy_of_adding_eV": {"r²SCAN+rVV10": -1.8, "rev-vdW-DF2": -1.68, "optB88-vdW": -1.74, "RPBE": -0.56}, "bonds_to_the_face": {"N–W": {"for_each_molecule": 2.0, "mean_Å": 2.18}}, "heights_Å": [5.2], "spacing_Å": 12.9, "hidden_share": 0.2, "widest_opening_Å": 9.1, "charge_e": -0.55, "dipole_e_Å": 0.55, "work_function_eV": 4.37}, {"molecules": 2, "per_nm2": 1.3, "bonds_to_the_face": {"N–W": {"for_each_molecule": 2.0, "mean_Å": 2.18}}, "heights_Å": [5.8, 6.0], "spacing_Å": 3.3, "hidden_share": 0.38, "widest_opening_Å": 6.7, "charge_e": -0.56, "dipole_e_Å": 0.81, "work_function_eV": 4.05}, {"molecules": 3, "per_nm2": 2.0, "bonds_to_the_face": {"N–W": {"for_each_molecule": 2.0, "mean_Å": 2.18}}, "heights_Å": [5.3, 5.4, 6.0], "spacing_Å": 4.9, "hidden_share": 0.56, "widest_opening_Å": 5.9, "charge_e": -0.57, "dipole_e_Å": 1.14, "work_function_eV": 3.66}, {"molecules": 4, "per_nm2": 2.7, "bonds_to_the_face": {"N–W": {"for_each_molecule": 2.0, "mean_Å": 2.18}}, "heights_Å": [5.5, 5.5, 5.9, 6.1], "spacing_Å": 4.3, "hidden_share": 0.75, "widest_opening_Å": 3.0, "charge_e": -0.59, "dipole_e_Å": 1.27, "work_function_eV": 3.5}, {"molecules": 5, "per_nm2": 3.4, "bonds_to_the_face": {"N–W": {"for_each_molecule": 2.0, "mean_Å": 2.19}}, "heights_Å": [5.7, 5.7, 6.1, 6.3, 6.4], "spacing_Å": 4.5, "hidden_share": 0.84, "widest_opening_Å": 3.9, "charge_e": -0.59, "dipole_e_Å": 1.52, "work_function_eV": 3.19}, {"molecules": 6, "per_nm2": 4.0, "bonds_to_the_face": {"N–W": {"for_each_molecule": 2.0, "mean_Å": 2.19}}, "heights_Å": [5.8, 5.8, 6.1, 6.3, 6.4, 6.4], "spacing_Å": 4.5, "hidden_share": 0.96, "widest_opening_Å": 0.7, "charge_e": -0.6, "dipole_e_Å": 1.69, "work_function_eV": 3.0}, {"molecules": 7, "per_nm2": 4.7, "bonds_to_the_face": {"N–W": {"for_each_molecule": 2.0, "mean_Å": 2.19}}, "heights_Å": [5.9, 6.3, 6.5, 6.9, 7.1, 7.2, 7.4], "spacing_Å": 4.1, "hidden_share": 0.97, "widest_opening_Å": 0.6, "charge_e": -0.59, "dipole_e_Å": 1.8, "work_function_eV": 2.87}, {"molecules": 8, "per_nm2": 5.4, "bonds_to_the_face": {"N–W": {"for_each_molecule": 2.0, "mean_Å": 2.2}}, "heights_Å": [6.7, 6.9, 7.1, 7.1, 7.3, 7.3, 7.4, 7.5], "spacing_Å": 3.7, "hidden_share": 0.99, "widest_opening_Å": 0.8, "charge_e": -0.59, "dipole_e_Å": 1.9, "work_function_eV": 2.75}, {"molecules": 9, "per_nm2": 6.1, "is": "the full layer", "bonds_to_the_face": {"N–W": {"for_each_molecule": 2.0, "mean_Å": 2.2}}, "heights_Å": [6.9, 7.1, 7.1, 7.3, 7.4, 7.4, 7.5, 7.5, 7.5], "spacing_Å": 3.3, "hidden_share": 1.0, "widest_opening_Å": 0.0, "charge_e": -0.59, "dipole_e_Å": 1.97, "work_function_eV": 2.66}, {"molecules": 10, "per_nm2": 6.7, "is": "one more than the full layer", "bonds_to_the_face": {"N–W": {"for_each_molecule": 2.0, "mean_Å": 2.21}}, "heights_Å": [7.4, 7.5, 7.5, 7.5, 7.6, 7.6, 7.6, 7.6, 7.6, 7.7], "spacing_Å": 3.3, "hidden_share": 0.99, "widest_opening_Å": 0.5, "charge_e": -0.59, "dipole_e_Å": 2.05, "work_function_eV": 2.56}]}, "full_layer": {"criterion": "By our own criterion the layer is full once further molecules would each gain over 1.1 eV less than the first, on average. That is, roughly and within bounds of our own, how much more weakly a molecule could bind and still be taken up and stay at 200 °C.", "molecules": 9, "per_nm2": 6.1, "count_by_each_method_among_the_listed_coverages": {"r²SCAN+rVV10": 9, "rev-vdW-DF2": 9, "optB88-vdW": 9, "RPBE": 8}}, "values": [{"quantity": "the energy of adding the first molecule", "eV": {"r²SCAN+rVV10": -1.8, "rev-vdW-DF2": -1.68, "optB88-vdW": -1.74, "RPBE": -0.56}, "agreement": "The slab's 3 methods with dispersion agree on the sign, and span 0.12 eV, or 7% of r²SCAN+rVV10's value. RPBE, without dispersion, has the same sign as r²SCAN+rVV10."}, {"quantity": "the mean energy of adding a molecule, up to the full layer", "eV": {"r²SCAN+rVV10": -1.59, "rev-vdW-DF2": -1.48, "optB88-vdW": -1.62, "RPBE": 0.01}, "agreement": "The slab's 3 methods with dispersion agree on the sign, and span 0.14 eV, or 9% of r²SCAN+rVV10's value."}], "notes": ["On a 3×3 mesh of k-points, r²SCAN+rVV10 moves the first molecule's energy by -0.03 eV (2%).", "On a 3×3 mesh of k-points, r²SCAN+rVV10 moves the full layer's mean energy by +0.01 eV (1%)."], "structure": {"about": "The full layer as r²SCAN+rVV10 relaxed it, in Å, without the hydrogens on carbon. The vacuum lies along +z.", "cell_in_the_plane": [[12.94, 0.0], [-5.99, 11.47]], "molecules": ["C -1.34 3.41 18.82; C -0.54 4.17 17.77; C -0.31 3.39 16.48; C 0.58 4.13 15.49; N 1.01 3.27 14.38; H 1.34 2.40 14.78", "C -3.65 13.84 19.19; C -2.99 14.41 17.95; C -2.96 13.43 16.78; C -2.24 14.01 15.57; N -2.16 13.08 14.42; H -1.88 12.18 14.79", "C 6.98 10.03 19.19; C 7.64 10.58 17.93; C 7.64 9.59 16.77; C 8.31 10.18 15.54; N 8.45 9.25 14.41; H 8.75 8.35 14.80", "C 7.85 4.14 19.28; C 8.41 4.78 18.02; C 8.33 3.86 16.81; C 9.00 4.45 15.58; N 8.92 3.56 14.40; H 9.17 2.63 14.74", "C -2.72 7.89 19.28; C -2.19 8.57 18.03; C -2.25 7.68 16.80; C -1.66 8.33 15.57; N -1.71 7.45 14.39; H -1.46 6.52 14.73", "C 5.58 0.19 19.28; C 6.07 0.90 18.02; C 5.99 0.03 16.78; C 6.63 0.68 15.57; N 6.60 -0.19 14.38; H 6.83 -1.13 14.71", "C 1.03 7.31 18.86; C 1.84 8.09 17.83; C 2.04 7.32 16.53; C 2.91 8.04 15.50; N 3.30 7.15 14.39; H 3.62 6.28 14.81", "C 4.63 6.20 19.19; C 5.30 6.77 17.95; C 5.34 5.79 16.78; C 6.07 6.36 15.57; N 6.15 5.44 14.42; H 6.43 4.53 14.79", "C 3.44 11.38 18.99; C 3.75 11.03 17.54; C 4.58 12.11 16.85; C 5.18 11.69 15.52; N 4.21 11.68 14.41; H 3.30 11.46 14.80"], "atoms_of_the_face_that_they_are_bonded_to": "W 2.30 3.92 12.67; W 2.12 6.55 12.70; W -0.58 8.18 12.68; W -0.77 10.83 12.66; W 5.01 2.25 12.68; W 4.85 4.87 12.69; W 4.60 7.76 12.68; W 7.67 0.54 12.64; W 7.56 3.19 12.67; W 7.34 6.07 12.68; W 4.40 10.39 12.67; W 10.28 1.58 12.67; W 10.05 4.32 12.68; W -3.08 7.01 12.67; W 7.14 8.75 12.73; W -0.18 2.69 12.69; W -3.29 9.88 12.67; W 2.56 1.06 12.68"}, "notes_on_the_results": {"doubts": ["By r²SCAN+rVV10 at 250 °C a lone molecule is about 10^4 times likelier to begin with another reaction (scission of one of its C–H bonds). So this form may be reached only by further steps, which weren't calculated."]}, "run_times": ["search for a layer's packing with the learned potential PET-MAD and D3(BJ), 10 runs (99 to 234 atoms): 169 to 1,140 s each on 32 vCPUs (AMD EPYC, Intel Xeon).", "r²SCAN+rVV10 relaxation, with the learned potential PET-MAD choosing the steps, 3 runs (84 to 204 atoms): 109 to 1,789 s each on 16 vCPUs (AMD EPYC, Intel Xeon).", "r²SCAN+rVV10 single point, with a search for lower electronic states, 13 runs (84 to 234 atoms): 793 to 3,737 s each on 16 vCPUs (AMD EPYC, Intel Xeon).", "anneals by molecular dynamics, and relaxations with a learned potential, and not DFT, 10 runs (99 to 234 atoms): 57 to 175 s each on one shared H100.", "r²SCAN+rVV10 start of a relaxation, with the learned potential PET-MAD choosing the steps, 50 runs (99 to 234 atoms): 120 to 2,183 s each on 16 vCPUs (AMD EPYC, Intel Xeon).", "r²SCAN+rVV10 relaxation of a molecule in the DFT code, with the learned potential PET-MAD choosing the steps, 2 runs (2 to 16 atoms): 13 to 57 s each on 8 vCPUs (AMD EPYC, Intel Xeon).", "r²SCAN+rVV10 single point of a molecule in the DFT code, with a search for lower electronic states, 2 runs (2 to 16 atoms): 14 to 154 s each on 8 vCPUs (AMD EPYC, Intel Xeon).", "search for a layer's weakest molecule with the learned potential PET-MAD and D3(BJ) (219 atoms): 74 s on 16 vCPUs (Intel Xeon).", "rev-vdW-DF2 single point, with a search for lower electronic states, 12 runs (84 to 234 atoms): 321 to 1,779 s each on 16 vCPUs (AMD EPYC, Intel Xeon).", "optB88-vdW single point, with a search for lower electronic states, 12 runs (84 to 234 atoms): 410 to 1,209 s each on 16 vCPUs (AMD EPYC, Intel Xeon).", "RPBE single point, with a search for lower electronic states, 12 runs (84 to 234 atoms): 397 to 1,326 s each on 16 vCPUs (AMD EPYC, Intel Xeon).", "rev-vdW-DF2 single point of a molecule in the DFT code, with a search for lower electronic states, 2 runs (2 to 16 atoms): 14 to 28 s each on 8 vCPUs (AMD EPYC).", "optB88-vdW single point of a molecule in the DFT code, with a search for lower electronic states, 2 runs (2 to 16 atoms): 14 to 31 s each on 8 vCPUs (AMD EPYC).", "RPBE single point of a molecule in the DFT code, with a search for lower electronic states, 2 runs (2 to 16 atoms): 7 to 17 s each on 8 vCPUs (AMD EPYC).", "r²SCAN+rVV10 single point, with a search for lower electronic states, 3 runs (84 to 219 atoms): 567 to 1,354 s each on 32 vCPUs (AMD EPYC, Intel Xeon)."]}